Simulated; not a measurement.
{"material": "Rh(001) on MgGa₂O₄(001) (spinel structure)", "family": "metal films on oxides and halides", "design": {"metal": "Rh(001)", "substrate": "MgGa2O4(001)"}, "interface": "Rh(001) on MgGa₂O₄(001) (spinel structure)", "metal_structure": "fcc", "model": "A clean film on a clean face, at 0 K. It is strained to a common cell with at least six of its atoms to a layer, and never to a smaller one or a multiple of that, even where the two lattices match, so it usually meets the face at many different sites. The work of adhesion is the work to part them, or twice the metal's surface energy if that is less. The contact angle follows from it by the Young–Dupré equation.", "method": "r²SCAN+rVV10 with PAW at 450 eV, in the DFT code. The learned potential PET-MAD searched for the face's reconstruction and the film's placing, and DFT relaxed the lowest that it found, with the ceramic's lower half held and the film's outer layers rigid. There is no dipole correction. Each material's crystal and surface energy, and an insulator's band edges, were calculated once beforehand, and aren't among this design's timed runs.", "check_against_measurements": {"summary": "The work of adhesion was compared with published wetting, mostly read at second hand (Harding 1970, Ogino 1973, Li 1992, Gladkikh 2015, and others). Nearly all is of liquid drops, whose works were divided by 0.78, the median ratio of the liquids' measured tensions to the calculated surface energies. On 46 pairs, changes were 0.73 J/m² off, against 0.84 for predicting none, but changes of substrate alone were no better than predicting none, and Fe, Co and Ni on silica came out about 1 J/m² too low. So the least change is supported only for a change of metal. A single contact angle, fitted to all pairs, does better, at 0.60. Pairs that reacted in the laboratory were left out, though some are allowed here, such as Ti on MgO. The angle was not scored, and the height and the barrier are unchecked. Three pairs that were found later, on Y₂O₃ and BaTiO₃, were missed by 0.4 to 0.6 J/m², and leave those figures nearly as they are. Only 16 of the listed crystals were compared, so the rest are unchecked, as are films of Sb, Bi and compounds.", "properties": {"work of adhesion": {"bar": "missed, with an error in a change of 0.73 J/m² where at most 0.45 was allowed, and 73% of signs right where 80% were needed", "least_change_taken_as_resolved": "0.8 J/m²"}}, "failed": {"a work of adhesion's change between two substrates": "an error in a change of 0.68 J/m², against a bar of 0.45 and 0.60 for predicting no change"}}, "work_of_adhesion_J_per_m2": 1.35, "work_to_part_J_per_m2": 1.35, "work_to_part_before_sides_relax_J_per_m2": 1.72, "work_to_part_by_PET_MAD_J_per_m2": 0.93, "contact_angle_degrees": 124, "metal_surface_energy_J_per_m2": 3.08, "ceramic_surface_energy_mean_of_both_faces_J_per_m2": 1.37, "first_layer_above_highest_ceramic_atom_angstrom": 2.2, "first_layer_to_nearest_ceramic_atom": {"Rh–Mg": {"least_angstrom": 2.87, "mean_angstrom": 3.45}, "Rh–O": {"least_angstrom": 2.19, "mean_angstrom": 2.68}, "Rh–Ga": {"least_angstrom": 2.55, "mean_angstrom": 3.03}}, "area_angstrom2": 69.2, "film_principal_strains": [-0.0178, -0.0178], "angle_as_laid_between_film_shortest_in_plane_bond_and_face_shortest_repeat_degrees": 18.4, "k_mesh": [3, 3, 1], "electron_barrier_with_HSE06_edges_eV": 2.05, "ceramic_HSE06_gap_on_its_mesh_eV": 5.2, "barrier_range_over_the_middle_atoms_eV": 0.33, "barrier_definition": "The bulk's HSE06 conduction edge, lined up on the electrostatic potential at the slab's middle atoms, less the slab's r²SCAN+rVV10 Fermi level. The range is the span of those atoms' line-ups. That span is between single sites of a thin, relaxed slab, and isn't the mean's error. In 101 test designs the innermost atoms alone moved the mean by at most about 0.25 eV.", "bulk_HSE06_and_r2SCAN_edges_seconds_on_16_CPUs": 27, "structure_relaxed_by_PET_MAD": {"cell_angstrom": [[5.883, 5.883, 0.0], [-5.883, 5.883, 0.0], [0.0, 0.0, 25.544]], "elements": ["Mg", "O", "O", "O", "O", "Ga", "Ga", "Ga", "Ga", "O", "O", "O", "O", "Mg", "Mg", "O", "O", "O", "O", "Ga", "Ga", "Ga", "Ga", "O", "O", "O", "O", "Mg", "Mg", "O", "O", "O", "O", "Ga", "Ga", "Ga", "Ga", "O", "O", "O", "O", "Mg", "Mg", "O", "O", "O", "O", "Ga", "Ga", "Ga", "Ga", "O", "O", "O", "O", "Mg", "Rh", "Rh", "Rh", "Rh", "Rh", "Rh", "Rh", "Rh", "Rh", "Rh", "Rh", "Rh", "Rh", "Rh", "Rh", "Rh", "Rh", "Rh", "Rh", "Rh", "Rh", "Rh", "Rh", "Rh", "Rh", "Rh", "Rh", "Rh", "Rh", "Rh", "Rh", "Rh", "Rh", "Rh", "Rh", "Rh", "Rh", "Rh", "Rh", "Rh"], "positions_angstrom": [[-1.439, 1.466, 5.757], [0.004, 5.614, 5.52], [-0.006, 11.727, 5.5], [0.004, 2.979, 5.5], [-0.006, 9.092, 5.522], [-1.426, 10.294, 5.784], [-1.409, 4.402, 5.764], [1.422, 4.412, 5.784], [1.407, 10.305, 5.764], [3.06, 5.731, 5.735], [-3.066, 5.73, 5.709], [2.822, 3.096, 5.731], [-2.819, 3.093, 5.712], [1.44, 1.476, 5.753], [-0.002, 7.354, 6.497], [1.621, 4.428, 7.716], [-4.273, 4.397, 7.688], [4.261, 4.395, 7.716], [-1.611, 4.428, 7.688], [-2.91, 8.828, 7.816], [2.905, 8.835, 7.774], [-2.906, 5.873, 7.773], [2.908, 5.879, 7.814], [-1.558, 7.348, 7.798], [4.197, 7.361, 7.781], [-4.199, 7.348, 7.779], [1.556, 7.36, 7.799], [-0.0, 10.296, 8.787], [-0.0, 4.412, 8.787], [-2.94, 8.626, 9.78], [2.939, 8.731, 9.743], [-2.937, 5.978, 9.744], [2.938, 6.083, 9.778], [-4.428, 7.329, 9.731], [1.451, 7.385, 9.785], [-1.451, 7.323, 9.786], [-1.455, 1.496, 9.728], [-0.023, 2.816, 9.933], [0.027, 8.716, 9.968], [0.024, 0.126, 9.932], [-0.028, 5.99, 9.969], [2.976, 5.882, 11.789], [-2.936, 4.412, 10.951], [-1.379, 7.433, 11.789], [-1.372, 1.365, 11.762], [1.374, 1.574, 11.768], [1.382, 7.276, 11.789], [0.076, 11.801, 11.914], [-0.037, 5.892, 11.939], [-0.076, 2.895, 11.916], [0.047, 8.814, 11.939], [1.466, 4.481, 12.125], [1.313, 10.348, 12.085], [-1.445, 10.232, 12.124], [-1.299, 4.356, 12.086], [2.914, 2.944, 11.793], [-1.737, 15.617, 14.199], [-2.914, 13.222, 14.35], [-4.136, 10.832, 14.216], [0.573, 14.393, 14.405], [-4.113, 16.723, 14.197], [-5.298, 14.392, 14.427], [-6.425, 12.06, 14.434], [-0.53, 12.061, 14.414], [-7.596, 15.625, 14.219], [-2.916, 19.107, 14.344], [0.019, 16.161, 16.238], [-1.175, 13.835, 16.225], [-2.353, 11.453, 16.215], [-3.482, 9.12, 16.209], [-2.357, 17.328, 16.212], [-3.478, 15.012, 16.209], [-4.658, 12.618, 16.228], [-4.659, 18.505, 16.221], [-5.854, 16.172, 16.239], [-7.06, 13.838, 16.229], [-1.742, 15.581, 18.15], [-2.918, 13.228, 18.15], [-4.095, 10.874, 18.15], [0.612, 14.404, 18.15], [-4.095, 16.758, 18.15], [-5.272, 14.404, 18.15], [-6.448, 12.051, 18.15], [-0.565, 12.051, 18.15], [-7.625, 15.581, 18.15], [-2.918, 19.111, 18.15], [0.023, 16.169, 20.044], [-1.153, 13.816, 20.044], [-2.33, 11.463, 20.044], [-3.507, 9.109, 20.044], [-2.33, 17.346, 20.044], [-3.507, 14.992, 20.044], [-4.683, 12.639, 20.044], [-4.683, 18.522, 20.044], [-5.86, 16.169, 20.044], [-7.037, 13.816, 20.044]]}, "structure_relaxed_by_DFT": {"cell_angstrom": [[5.883, 5.883, 0.0], [-5.883, 5.883, 0.0], [0.0, 0.0, 25.544]], "elements": ["Mg", "O", "O", "O", "O", "Ga", "Ga", "Ga", "Ga", "O", "O", "O", "O", "Mg", "Mg", "O", "O", "O", "O", "Ga", "Ga", "Ga", "Ga", "O", "O", "O", "O", "Mg", "Mg", "O", "O", "O", "O", "Ga", "Ga", "Ga", "Ga", "O", "O", "O", "O", "Mg", "Mg", "O", "O", "O", "O", "Ga", "Ga", "Ga", "Ga", "O", "O", "O", "O", "Mg", "Rh", "Rh", "Rh", "Rh", "Rh", "Rh", "Rh", "Rh", "Rh", "Rh", "Rh", "Rh", "Rh", "Rh", "Rh", "Rh", "Rh", "Rh", "Rh", "Rh", "Rh", "Rh", "Rh", "Rh", "Rh", "Rh", "Rh", "Rh", "Rh", "Rh", "Rh", "Rh", "Rh", "Rh", "Rh", "Rh", "Rh", "Rh", "Rh", "Rh"], "positions_angstrom": [[-1.439, 1.466, 5.757], [0.004, 5.614, 5.52], [-0.006, 11.727, 5.5], [0.004, 2.979, 5.5], [-0.006, 9.092, 5.522], [-1.426, 10.294, 5.784], [-1.409, 4.402, 5.764], [1.422, 4.412, 5.784], [1.407, 10.305, 5.764], [3.06, 5.731, 5.735], [-3.066, 5.73, 5.709], [2.822, 3.096, 5.731], [-2.819, 3.093, 5.712], [1.44, 1.476, 5.753], [-0.002, 7.354, 6.497], [1.621, 4.428, 7.716], [-4.273, 4.397, 7.688], [4.261, 4.395, 7.716], [-1.611, 4.428, 7.688], [-2.91, 8.828, 7.816], [2.905, 8.835, 7.774], [-2.906, 5.873, 7.773], [2.908, 5.879, 7.814], [-1.558, 7.348, 7.798], [4.197, 7.361, 7.781], [-4.199, 7.348, 7.779], [1.556, 7.36, 7.799], [0.0, 10.296, 8.787], [0.0, 4.412, 8.787], [-2.939, 8.627, 9.763], [2.938, 8.733, 9.732], [-2.938, 5.975, 9.731], [2.939, 6.08, 9.762], [-4.429, 7.327, 9.733], [1.45, 7.386, 9.786], [-1.45, 7.321, 9.786], [-1.454, 1.496, 9.734], [-0.022, 2.813, 9.908], [0.022, 8.713, 9.941], [0.022, 0.127, 9.909], [-0.022, 5.993, 9.942], [2.971, 5.879, 11.76], [-2.941, 4.412, 10.941], [-1.381, 7.43, 11.77], [-1.372, 1.366, 11.751], [1.373, 1.574, 11.751], [1.381, 7.278, 11.769], [0.073, 11.797, 11.898], [-0.034, 5.884, 11.919], [-0.071, 2.907, 11.897], [0.037, 8.823, 11.917], [1.46, 4.472, 12.09], [1.302, 10.345, 12.047], [-1.453, 10.234, 12.086], [-1.298, 4.36, 12.045], [2.915, 2.944, 11.763], [-1.721, 15.604, 14.18], [-2.924, 13.24, 14.304], [-4.128, 10.864, 14.201], [0.592, 14.401, 14.38], [-4.118, 16.738, 14.181], [-5.289, 14.401, 14.396], [-6.436, 12.057, 14.402], [-0.55, 12.057, 14.386], [-7.595, 15.596, 14.198], [-2.917, 19.104, 14.302], [0.018, 16.165, 16.203], [-1.175, 13.84, 16.182], [-2.357, 11.456, 16.178], [-3.487, 9.119, 16.181], [-2.357, 17.329, 16.186], [-3.487, 15.013, 16.189], [-4.664, 12.618, 16.185], [-4.666, 18.503, 16.183], [-5.86, 16.175, 16.202], [-7.061, 13.842, 16.184], [-1.744, 15.582, 18.122], [-2.92, 13.229, 18.122], [-4.097, 10.876, 18.122], [0.61, 14.406, 18.122], [-4.097, 16.759, 18.122], [-5.273, 14.406, 18.122], [-6.45, 12.052, 18.122], [-0.567, 12.052, 18.122], [-7.627, 15.582, 18.122], [-2.92, 19.112, 18.122], [0.021, 16.171, 20.016], [-1.155, 13.818, 20.016], [-2.332, 11.464, 20.016], [-3.508, 9.111, 20.016], [-2.332, 17.347, 20.016], [-3.508, 14.994, 20.016], [-4.685, 12.641, 20.016], [-4.685, 18.524, 20.016], [-5.862, 16.171, 20.016], [-7.038, 13.818, 20.016]]}, "run_times": ["search of a film's placings with PET-MAD (96 atoms): 72 s on 16 vCPUs (AMD EPYC).", "r²SCAN+rVV10 relaxation of a slab, 5 runs (40 to 96 atoms): 21 to 177 s each on 16 vCPUs (AMD EPYC).", "r²SCAN+rVV10 levels of a slab (96 atoms): 49 s on 16 vCPUs (AMD EPYC)."]}